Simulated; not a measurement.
{"fragment": "SiHOCH(CH3)2", "formula": "SiC3H8O", "face": "C49-TiSi₂(021)", "about": "Part of a network of reactions for the thermal atomic layer deposition of TiSi2 on itself. The slab was cut from the crystal at rev-vdW-DF2's lattice (a = 3.537, b = 13.585, c = 3.572 Å), and is 8.6 Å thick, with its lowest 56% of atoms held and Si outermost. In rev-vdW-DF2 it had the lowest surface energy, by only 0.1%, of 34 endings of 9 low-index faces that aren't polar, each in its smallest cell, at chemical potentials midway between those of the film's equilibria with its two neighbouring solids. In rev-vdW-DF2's tests of this slab with Cl, CO and an adatom, a finer k-mesh than the energies' moved an energy of adsorption by up to 0.010 eV (0.7%), a wider cell (where the site was the same) by 0.01 eV (0.8%), and more held layers by 0.04 eV (3.3%), where the percentages are of those energies' mean size. By rev-vdW-DF2's static energies this ending would take up more Si even at the film's Si-poor limit, so a lone fragment here binds to a face that would probably be partly covered. The solid TiSi2 of a cycle's reactions is the usual form, against which this one's static energy is -0.015 eV an atom in rev-vdW-DF2. The film is taken to be this form of the crystal, though it may grow in another, or be amorphous.", "method": "Plane-wave PAW DFT. rev-vdW-DF2 made the structures and vibrations, from starts that learned potentials proposed, and r²SCAN+rVV10, optB88-vdW and RPBE are single points on those structures. optB88-vdW is close kin to rev-vdW-DF2, so their agreement shows little, and RPBE has no dispersion, so it binds large fragments too weakly. A star marks what is adsorbed. Each fragment is alone in its cell on a clean face, where a film that grows is crowded and rough. Energies are electronic, with no zero-point energy unless they say so. The slab is Ti30Si60, with its lowest 50 atoms held, in a cell of 1.36 nm² by 27.5 Å, with a dipole correction. Its k-mesh is 2×2 shifted for structures and 3×3 for energies, which are extrapolated from a Gaussian smearing of 0.2 eV. Each energy had a search for lower electronic states. rev-vdW-DF2's also tested for a magnet, and the other methods have spin only where it found one. Free molecules and solids were relaxed in rev-vdW-DF2 too, in cells and meshes of their own, and each method has one cutoff for them and the slab. Atoms count as bonded within 1.22 times the sum of their covalent radii plus 0.1 Å, and hollows of different stacking aren't told apart. Wavenumbers are with the slab held still, so by the reduced mass the stretch of a bond to one of its atoms is too low, by up to about half where that atom is much the lighter.", "search": "The learned potential PET-MAD relaxed 112 starts, which were made by docking it at random sites. It then tried 96 changes to the lowest. Another learned potential relaxed 144 more starts. DFT relaxed 5 of the proposed structures.", "known_errors": ["Against 9 binding energies of H, O and small molecules on Ru, Rh and Ir, derived from measurements, the mean absolute error was 0.33 eV (29% of the mean size) in rev-vdW-DF2, 0.49 (43%) in r²SCAN+rVV10, 0.33 (29%) in optB88-vdW and 0.29 (25%) in RPBE. In rev-vdW-DF2, all of them were too strong. RPBE's error is mostly that of NH₃ and two alkanes, which it binds too weakly or not at all. In rev-vdW-DF2, 7 differences between them of over 0.2 eV (0.61 on average) were 25% off, and 100% had the right sign. So rev-vdW-DF2 missed our pass mark (0.2 eV and 25%, with differences under 50% off and 85% right in sign). Trends between faces are barely tested. No measured case had a halogen, a precursor or a large ligand, or was on Mo or a compound.", "A random 75 early fragments were searched again, about three times as hard and from another seed. In rev-vdW-DF2 that found a state over 0.1 eV lower (3% of a mean formation energy) in 6 of them, by at most 0.8 eV. The larger ones among them had had about 50 to 65 starts on PET-MAD, where later ones have 112."], "first_starts_that_became_something_else_on_PET-MAD": {"SiOCH(CH3)2* + H*": 5, "CH3CH(CH3)O* + SiH*": 4}, "formation_energy_eV": {"reaction": "3 CH4(g) + H2O(g) + SiH4(g) → SiHOCH(CH3)2* + 5 H2(g)", "rev-vdW-DF2": 0.63, "r²SCAN+rVV10": 0.86, "optB88-vdW": 0.55, "RPBE": 2.37, "range": "1.82 eV, 165% of their mean size (0.31 eV without RPBE)", "signs": "agree"}, "in_rev-vdW-DF2": {"bonded": "O to 1 Ti; Si to 1 Si and 2 Ti", "bonds_to_the_slab_Å": {"O11–Ti(s)": [2.18], "Si12–Si(s)": [2.37], "Si12–Ti(s)": [2.59, 3.14]}, "own_bonds_Å": {"C1–C5": 1.52, "C5–C7": 1.52, "C5–O11": 1.48, "O11–Si12": 1.73, "Si12–H13": 1.5}, "bader_charge_e": -0.22, "bader_charges_e": {"C1": 0.02, "C5": 0.42, "C7": 0.02, "O11": -1.34, "Si12": 1.24}, "work_function_eV": {"clean": 4.95, "with_it": 4.38}, "d_band_centre_of_the_bonded_atoms_when_clean_eV": 1.01, "largest_move_of_a_slab_atom_Å": 1.03, "wavenumbers_cm-1": "51 80 95 135 158 185 220 247 257 307 378 411 500 544 572 766 807 880 899 912 1081 1121 1156 1315 1330 1348 1365 1423 1427 1437 1449 2075 2936 2939 2943 3007 3008 3012 3019", "poses_and_their_eV_above_it_on_the_structures_mesh": [["O to 1 Ti; Si to 1 Si and 2 Ti", 0.0], ["Si to 2 Si and 2 Ti; H to 1 Ti", 0.04], ["O to 1 Si; Si to 3 Si and 1 Ti", 0.05], ["O to 1 Si; Si to 3 Si and 1 Ti", 0.09]], "structure_Å": "C1 0.00 0.00 3.12; H2 0.28 -0.66 3.95; H3 -0.53 0.87 3.53; H4 -0.68 -0.55 2.45; C5 1.25 0.43 2.37; H6 1.76 -0.46 1.95; C7 2.23 1.22 3.23; H8 2.59 0.58 4.05; H9 3.09 1.55 2.64; H10 1.74 2.10 3.67; O11 0.87 1.21 1.18; Si12 0.09 2.76 1.14; H13 -0.21 3.10 2.58; Ti(s) 1.46 0.79 -0.87; Ti(s) -1.22 3.17 -1.05; Si(s) 1.88 4.02 0.24"}, "notes_on_the_results": {"doubts": ["It moves an atom of the slab by 1.03 Å, so it doesn't simply lie on the face as that was cut."]}, "run_times": ["a search for a fragment's poses with the learned potential PET-MAD (103 atoms): 1,636 s on 16 vCPUs (Intel Xeon).", "relaxations with a learned potential, and not DFT (103 atoms): 38 s on one shared H100.", "rev-vdW-DF2 relaxation of a slab, 6 runs (90 to 103 atoms): 52 to 323 s each on 16 vCPUs (AMD EPYC, Intel Xeon).", "rev-vdW-DF2 single point on a slab, with a search for lower electronic states, 4 runs (90 to 103 atoms): 22 to 759 s each on 16 vCPUs (AMD EPYC, Intel Xeon).", "r²SCAN+rVV10 single point on a slab, with a search for lower electronic states, 2 runs (90 to 103 atoms): 124 to 177 s each on 16 vCPUs (AMD EPYC).", "optB88-vdW single point on a slab, with a search for lower electronic states, 2 runs (90 to 103 atoms): 68 to 106 s each on 16 vCPUs (Intel Xeon).", "RPBE single point on a slab, with a search for lower electronic states, 2 runs (90 to 103 atoms): 38 to 75 s each on 16 vCPUs (AMD EPYC, Intel Xeon).", "rev-vdW-DF2 force constants of an adsorbate by finite differences in the DFT code, 3 runs (103 atoms): 438 to 1,151 s each on 16 vCPUs (AMD EPYC, Intel Xeon)."]}